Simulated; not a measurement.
{"formula": "Tl4AcNp3O12", "space_group": "Im-3m", "property": "relaxed structure and formation energy", "method": {"name": "r²SCAN", "program": "dft", "known_error": "On compounds of Pa to Cm in our tests, with or without rVV10, it missed over 50 measured formation enthalpies by 0.07 to 0.08 eV per atom and 147 volumes by 2.2% on average."}, "notes": ["A learned potential took the relaxation's first steps, and DFT finished it. No distortion of lower symmetry was looked for, except any that an order of spins or orbitals brings, so the crystal may be unstable against one.", "The values with spin–orbit coupling rest on a further run, with no atom moved and the spins started along c. All the others leave it out. With Pa to Cm we haven't tested the coupling's effect on the formation energy against measurement, and it can differ much between functionals and between programs.", "The hull is built from a list of measured and predicted phases of these elements, in the same method. Most of those were relaxed by a learned potential and then loosely by DFT, which in a few left the potential's cell as it was.", "In our tests the cohesive energies of Th to Cm missed by up to 1 eV per atom.", "Without spin–orbit coupling, which lowers free atoms of Tl, Pb, Bi and Po, the cohesive energy is too high.", "A label such as O1 counts that element's sites, in the structure's order.", "The formation energy is relative to hcp Tl, fcc Ac, α-Np and O₂ molecules.", "Our list of phases has no other structure of this formula, so none was compared.", "A partly filled 5f shell has several states in r²SCAN, and a calculation can end in one that is up to 0.1 eV per atom above the lowest, with another gap and another ranking of the magnetic orders.", "The moments on neptunium are the spins alone, without the orbital moment, which opposes the spin and is usually as large or larger. The real moments on neptunium, and their order, may be quite different, or they may vanish.", "Actinium and neptunium have no stable isotopes, so this crystal is radioactive.", "Its band edges weren't searched for again with spin–orbit coupling, so its gap with that may be too wide. Its two gaps alone don't show whether spin–orbit coupling has inverted the bands.", "With spin–orbit coupling a gap in r²SCAN is usually too narrow, unless the bands are inverted, so it needn't be nearer the real one than the gap without.", "r²SCAN can choose the wrong magnetic order, or give one to a crystal that really has none."], "caution": "Some of these results are doubtful; see the notes after them.", "values": {"formation_energy_eV_per_atom": -2.524, "energy_above_hull_meV_per_atom": 43, "cohesive_energy_eV_per_atom": 5.48, "band_gap_eV": 0.58, "density_g_per_cm3": 9.55, "volume_Å3_per_atom": 16.94, "magnetic_order": "antiferromagnetic", "kind_of_order_is_decided_in_this_method": false, "net_moment_μB_per_formula_unit": 0.0, "formation_energy_with_spin_orbit_eV_per_atom": -2.521, "band_gap_with_spin_orbit_eV": 0.33, "dimensions_of_bonding": 3, "is_polar": false, "nearest_neighbours_Å": {"Np–O": 1.95, "Ac–O": 2.44, "Tl–O": 3.11}, "neighbours": {"Tl": "12 O at 3.11 Å [TlO₁₂ cuboctahedron]", "Ac": "6 O at 2.44 Å [AcO₆ octahedron]", "Np": "6 O (2 at 1.95 and 4 at 2.20 Å, the nearest two 180° apart) [NpO₆ octahedron, uneven bonds]", "O1": "2 Np at 2.20 Å (180° apart) and 4 Tl at 3.11 Å", "O2": "1 Np at 1.95 Å, 1 Ac at 2.44 Å and 4 Tl at 3.11 Å"}, "shortest_distances_of_other_pairs_Å": {"Tl–Ac": 3.8, "Tl–Np": 3.8}, "lowest_mixture_of_other_formulas": [{"formula": "Tl2NpO4", "space_group": "I4/mmm", "share_of_atoms": 0.7, "formation_energy_eV_per_atom": -2.129, "structure_is_by_analogy": true}, {"formula": "AcNpO4", "space_group": "C2/c", "share_of_atoms": 0.3, "formation_energy_eV_per_atom": -3.589, "structure_is_from": "our own calculations"}], "energy_above_that_mixture_meV_per_atom": 43}, "structure": {"cell": {"a": 8.783}, "sites": [["Tl", "8c", 0.25, 0.25, 0.25], ["Ac", "2a", 0, 0, 0], ["Np", "6b", 0, 0.5, 0.5], ["O", "12d", 0.25, 0, 0.5], ["O", "12e", 0.2775, 0, 0]], "relaxed_in": "r²SCAN", "before_relaxation": {"source": "a calculated one from the Alexandria database", "space_group": "Im-3m", "cell": {"a": 8.841}, "sites": [["Tl", "8c", 0.25, 0.25, 0.25], ["Ac", "2a", 0, 0, 0], ["Np", "6b", 0, 0.5, 0.5], ["O", "12d", 0.25, 0, 0.5], ["O", "12e", 0.2769, 0, 0]]}}, "notes_on_the_results": {"notes": ["Through its 12 O, Tl shares faces with 6 Tl, 2 Ac and 6 Np, and corners with 12 Tl. Through its 6 O, Ac shares faces with 8 Tl, and corners with 6 Np. Through its 6 O, Np shares faces with 8 Tl, and corners with 2 Ac and 4 Np (Np–O–Np 180°).", "The magnetic order is undecided, since the lowest states are too close to rank with confidence.", "The gap depends on the order: in r²SCAN and on the same k-points, another state, with a net moment of 2.0 μB per formula unit, has a gap that is 0.13 eV narrower.", "In its magnetic order, a distortion shifts atoms by up to 0.09 Å, which is averaged out in the structure that is given. Before that averaging, 2/3 of Np has 6 O (2 at 1.96, 2 at 2.11 and 2 at 2.19 Å) and 1/3 has 6 O (2 at 1.95 and 4 at 2.28 Å).", "Whether the band gap is direct is left open, since the calculated cell, of 40 atoms, is nearly 8 copies of a smaller one, whose bands it folds together. r²SCAN puts the filled 5f levels of neptunium too high and the empty ones too low, so the real gap may be much wider than r²SCAN's, as it was by 1.5 to 2 eV in our tests of three dioxides."]}, "run_times": {"relaxation_and_ground_state": ["The learned potential PET-OMat, first guess at the structure, which DFT may not use (20 atoms): 9 s on 4 vCPUs (Intel Xeon).", "r²SCAN single point, 13 runs (20 atoms): from 32 s (3×3×3 k-mesh, spin-polarised) to 7.5 min (32 k-points, spin-polarised, light settings) on 4 vCPUs, summing to 20 min.", "r²SCAN single point, 20 runs (spin-polarised): from 18 s to 9.9 min (both of those: 40 atoms, 32 k-points, light settings) on 16 vCPUs, summing to 36 min.", "r²SCAN relaxation, 8 runs (spin-polarised): from 46 s (20 atoms, 5×5×5 k-mesh, 5 steps) to 14 min (40 atoms, 75 k-points, 5 steps) on 16 vCPUs, summing to 46 min.", "r²SCAN single point with band energies, 3 runs (40 atoms, spin-polarised): from 69 s (18 k-points, bands at 10 k-points) to 3.2 min (75 k-points, bands at 57 k-points) on 16 vCPUs, summing to 6.8 min.", "r²SCAN+SOC single point with band energies (40 atoms, 18 k-points, bands at 10 k-points): 18 min on 16 vCPUs (Intel Xeon).", "Together these used 30 vCPU-hours."]}}